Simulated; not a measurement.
{"formula": "Ag3PdF8", "space_group": "R-3m", "property": "electric field gradients and quadrupole couplings", "method": {"name": "r²SCAN", "program": "dft", "known_error": "In our tests on 74 crystals, none a known magnet or with a U, 83 quadrupole couplings lay typically 10% from the measured ones, but small ones can be far off, and in four salts with nearly degenerate d orbitals Fe's Mössbauer splittings were mostly 1.6 to 3 times too large."}, "notes": ["The gradients are for atoms at rest. Vzz is the tensor's principal value of largest size. A site's number counts its element's sites in the structure's order.", "The gradients are those of the magnetic state, whose order, uneven filling of the orbitals or slight distortion can give a site a gradient or an asymmetry that the structure's symmetry forbids. Where it makes a site's atoms differ, the largest is given.", "The remaining notes are on the crystal's structure and ground state.", "Without a U, r²SCAN can turn an insulating oxide or halide with moments into a metal.", "r²SCAN can give a metal moments that are too large, or that the real one lacks, and can choose the wrong order."], "caution": "Some of these results are doubtful; see the notes after them.", "values": {"sites": {"Ag": {"Vzz_1e21_V_per_m2": 2.59, "asymmetry": 0.55, "Vzz_axis": "at 46° to its shortest bond (to F)"}, "Pd": {"Vzz_1e21_V_per_m2": null}, "F1": {"Vzz_1e21_V_per_m2": -11.4, "asymmetry": 0.0}, "F2": {"Vzz_1e21_V_per_m2": 20.1, "asymmetry": 0.09}}}, "structure": {"cell": {"a": 7.495, "c": 10.135}, "sites": [["Ag", "9d", 0.5, 0, 0.5], ["Pd", "3b", 0, 0, 0.5], ["F", "6c", 0, 0, 0.1514], ["F", "18h", 0.1248, 0.8752, 0.6056]], "relaxed_in": "r²SCAN", "starting_structure": "a guess, made by putting other elements into another crystal's structure, and relaxing or resizing it with learned potentials"}, "ground_state": {"method": "r²SCAN", "program": "dft", "energy_above_hull_meV_per_atom": 0, "magnetic_order": "ferromagnetic", "kind_of_order_is_decided_in_this_method": false}, "notes_on_the_results": {"notes": ["In 10²¹ V/m², Vzz comes out as −1.93 (asymmetry 0.00) at Pd. That isn't given as a value, since it's what is left of large parts that cancel, on which our codes have disagreed.", "By Löwdin's projections, Ag's d orbitals hold 9.67 electrons, and dxy + dx²−y² − (dxz + dyz)/2 − dz² is +0.11, with z along the axis of Vzz. These counts move charge from anions to cations, so they compare only between sites with like neighbours, and to about 0.03 electron. A positive imbalance makes Vzz more positive, but uneven p orbitals, which aren't counted, often outweigh it.", "At F1 and F2, a coarser mesh of k-points may change the gradient by up to a quarter, or by 0.04 × 10²¹ V/m² where it is small.", "The remaining notes are on the crystal's structure and ground state.", "The magnetic order is undecided, since the lowest states are too close to rank with confidence.", "The ground state's Fermi level lies about 0.3 eV below a gap of about 0.6 eV, with 1 hole between them for every 12 atoms."]}, "run_times": {"this_property": ["r²SCAN single point with electric field gradients, 2 runs (12 atoms, spin-polarised): 24 s (9×9×9 k-mesh) and 39 s (1,372 k-points) on 16 vCPUs (AMD EPYC).", "r²SCAN single point (12 atoms, 640 k-points, spin-polarised): 27 s on 16 vCPUs (AMD EPYC).", "Together these used 24 vCPU-minutes."]}}